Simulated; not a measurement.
{"formula": "RbGaPH", "space_group": "P3m1", "property": "band gap", "method": {"name": "HSE06, without phonons or spin–orbit coupling, but for the values that name the coupling", "program": "dft", "known_error": "In our tests on 150 semiconductors to which it gave 1 to 4 eV, HSE06 missed the measured gap by 0.3 eV on average, and was up to about 1 eV too narrow in ionic ones."}, "structure": {"cell": {"a": 3.96, "c": 6.282}, "sites": [["Rb", "1a", 0, 0, 0], ["Ga", "1b", "1/3", "2/3", 0.4766], ["P", "1c", "2/3", "1/3", 0.5947], ["H", "1b", "1/3", "2/3", 0.2175]], "relaxed_in": "r²SCAN", "starting_structure": "a calculated one, made by putting other elements into a structure from the Materials Project or the Crystallography Open Database and relaxing it with the learned potential PET-OMat"}, "values": {"band_gap_eV": 2.55, "gap_type": "direct", "valence_top_at": "A", "conduction_bottom_at": "A", "least_direct_gap_eV": 2.55, "band_gap_with_spin_orbit_eV": 2.54}, "ground_state": {"method": "r²SCAN", "program": "dft", "energy_above_hull_meV_per_atom": 0, "band_gap_eV": 2.09, "magnetic_order": "none"}, "notes_on_the_results": {"notes": ["The gap with spin–orbit coupling is HSE06's, less the 0.01 eV that the coupling takes from the gap in r²SCAN on this structure."]}, "run_times": {"this_property": ["HSE06 single point (4 atoms, 144 k-points): 5 s on 16 vCPUs (AMD EPYC).", "r²SCAN+SOC single point with band energies (4 atoms, 144 k-points, with a search for the band edges over many further k-points): 6 s on 16 vCPUs (Intel Xeon).", "Together these used 2.9 vCPU-minutes.", "Of these, the runs added for a study of the band edges with spin–orbit coupling (methods run: r²SCAN+SOC) used 96 vCPU-seconds.", "A calculation may also rest on runs that weren't added for it."]}}